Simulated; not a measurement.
{"formula": "Ba2TiSnO6", "space_group": "Fm-3m", "property": "lattice thermal conductivity", "of": {"temperature_K": 300}, "method": {"name": "the phonons' Boltzmann equation with three-phonon, four-phonon and isotope scattering, and wave-like tunnelling between branches, on forces from r²SCAN", "program": "The DFT code, phono3py 4.13 and FourPhonon 1.3, with our own scripts for the force constants", "known_error": "In our test of r²SCAN near 300 K on 44 crystals that are bonded in three dimensions, it lay typically 13% above single crystals' measured values and 50% above polycrystals', and one in ten was off by a factor of 2."}, "notes": ["The crystal is taken as perfectly ordered, and any mixing of its elements on one kind of site, as in a solid solution, would usually lower the conductivity, and greatly if their masses differ widely.", "The conductivity is a mean over directions, for the perfect lattice as it is at 0 K, whether or not that survives to this temperature.", "The force constants were fitted to the forces in 52 randomly displaced supercells, with Born charges found by perturbation theory with r²SCAN.", "The strongest bonds set the cubic forces' share, which says little of a loosely held atom.", "The carriers' medians are weighted by the heat that each mode carries, and that of the free path needn't be the product of the other two. These medians follow whichever modes still carry the heat, so more scattering can raise them.", "Branches are counted from the lowest at each wavevector.", "The phonons' mesh has 729 wavevectors, and a listed mode's share of the heat is that of all its equivalent wavevectors together. The modes nearest Γ also stand for the longer waves that the mesh misses, so their shares, and those of the lowest frequencies, depend on the mesh.", "Tunnelling between branches is in the conductivity, and is left out of the shares of the heat and of the medians.", "Wavevectors q are in the reciprocal axes of the conventional cell.", "The values leave out spin–orbit coupling.", "The remaining notes are on the crystal's structure and ground state.", "In a wide-gap oxide of Ti, V, Nb, Ta, Mo or W, the gap in r²SCAN is typically 0 to 15% below the measured edge of absorption, by our tests."], "values": {"conductivity_W_per_m_K": 8.2, "isotopically_pure_conductivity_W_per_m_K": 8.3, "conductivity_in_100_nm_grains_W_per_m_K": 5.4, "frequency_below_which_heat_is_carried_in_100_nm_grains_cm-1": {"50%": 105, "90%": 307}, "percent_of_heat_by_the_lowest_three_branches_in_100_nm_grains": 50, "lattice_thermal_diffusivity_mm2_per_s": 3.2, "isochoric_heat_capacity_MJ_per_m3_K": 2.53, "heat_carriers": {"median_free_path_nm": 42, "median_speed_km_per_s": 3.3, "median_lifetime_ps": 9.5, "percent_of_heat_capacity_that_carries_half_the_heat": 0.83}, "frequency_below_which_heat_is_carried_cm-1": {"50%": 74, "90%": 269}, "percent_of_heat_by_frequency_cm-1": {"0 to 50": 18, "50 to 100": 47, "100 to 150": 5, "150 to 200": 12, "200 to 250": 6, "250 to 300": 4, "300 to 350": 3, "over 350": 4}, "percent_of_heat_by_branch": {"1": 18, "2": 23, "3": 26, "4": 1, "5": 1, "6": 2, "7 to 30": 30}, "modes_that_carry_the_most_heat": [{"branch": 3, "at": "q = (1/9, 1/9, 1/9)", "equivalent_wavevectors": 8, "frequency_cm-1": 54, "speed_km_per_s": 6.5, "lifetime_ps": 40, "percent_of_heat": 13.2}, {"branch": 1, "at": "q = (2/9, 0, 0)", "equivalent_wavevectors": 6, "frequency_cm-1": 37, "speed_km_per_s": 3.8, "lifetime_ps": 54, "percent_of_heat": 4.4}, {"branch": 2, "at": "q = (2/9, 0, 0)", "equivalent_wavevectors": 6, "frequency_cm-1": 37, "speed_km_per_s": 3.8, "lifetime_ps": 54, "percent_of_heat": 4.4}, {"branch": 2, "at": "q = (2/9, 2/9, 0)", "equivalent_wavevectors": 12, "frequency_cm-1": 51, "speed_km_per_s": 3.6, "lifetime_ps": 34, "percent_of_heat": 4.0}, {"branch": 1, "at": "q = (1/9, 1/9, 1/9)", "equivalent_wavevectors": 8, "frequency_cm-1": 30, "speed_km_per_s": 3.7, "lifetime_ps": 35, "percent_of_heat": 3.8}, {"branch": 2, "at": "q = (1/9, 1/9, 1/9)", "equivalent_wavevectors": 8, "frequency_cm-1": 30, "speed_km_per_s": 3.7, "lifetime_ps": 35, "percent_of_heat": 3.8}, {"branch": 3, "at": "q = (2/9, 0, 0)", "equivalent_wavevectors": 6, "frequency_cm-1": 58, "speed_km_per_s": 5.9, "lifetime_ps": 18, "percent_of_heat": 3.6}, {"branch": 3, "at": "q = (1/3, 1/9, 1/9)", "equivalent_wavevectors": 24, "frequency_cm-1": 93, "speed_km_per_s": 4.7, "lifetime_ps": 9.5, "percent_of_heat": 3.5}], "heat_capacity_weighted_anharmonic_linewidth_percent_of_frequency": 2.1, "cubic_forces_at_classical_thermal_displacements_percent_of_harmonic": 14, "four_phonon_percent_of_heat_carrying_phonons_scattering": 5, "tunnelling_percent_of_conductivity": 6}, "structure": {"cell": {"a": 8.124}, "sites": [["Ba", "8c", 0.25, 0.25, 0.25], ["Ti", "4a", 0, 0, 0], ["Sn", "4b", 0.5, 0.5, 0.5], ["O", "24e", 0.2441, 0, 0]], "relaxed_in": "r²SCAN", "starting_structure": "a calculated one from the Alexandria database"}, "ground_state": {"method": "r²SCAN", "program": "dft", "energy_above_hull_meV_per_atom": 0, "magnetic_order": "none"}, "notes_on_the_results": {"notes": ["The conductivity would be 6% higher without four-phonon scattering, and unchanged in the relaxation-time approximation.", "Our own correction for the longest sound waves, which phono3py's mesh samples poorly, gives 15% of the conductivity.", "The grains' walls are taken to scatter every phonon. The conductivity in grains includes 0.49 W/(m K) of tunnelling, which was calculated again with the walls' scattering added to the modes' widths.", "Tunnelling isn't calculated again for the mean values without four-phonon scattering and with one isotope of each element, but is held at 0.49 W/(m K).", "By the fitted force constants, the lowest optical mode at Γ is 127 cm⁻¹, with 100% of its kinetic energy on Ba; and the lowest mode of the waves that double the cell, at L, is 100 cm⁻¹, moving the atoms mostly across the wavevector, with 83% of its kinetic energy on Ba and 12% on Sn. A mode can be low because its atoms are heavy, so these shares needn't show which atom is held most loosely.", "A separate calculation of its harmonic spectrum, by frozen waves, found no imaginary mode at its own wavevectors."]}, "run_times": {"this_property": ["Drawing of randomly displaced supercells: 1 s on 4 vCPUs (AMD EPYC).", "r²SCAN single point, 40 runs: from 12 s (30 atoms, 9 k-points) to 24 s (50 atoms, 2×2×2 k-mesh) on 4 vCPUs (AMD EPYC), summing to 12 min.", "r²SCAN single point, 16 runs (50 atoms): from 7 s to 11 s (both of those: 9 k-points) on 16 vCPUs (AMD EPYC), summing to 2.4 min.", "r²SCAN DFPT permittivity and Born charges with their ground state (10 atoms, 4×4×4 k-mesh, further k-points of its own for the field's response): 16 s on 4 vCPUs (AMD EPYC).", "phono3py and FourPhonon, phonon Boltzmann transport with three-phonon scattering and randomly sampled four-phonon processes, after a fit of force constants to given forces (10 atoms, 729 three-phonon q-points): 68 s on 16 vCPUs (AMD EPYC).", "Together these used 1.8 vCPU-hours."]}}